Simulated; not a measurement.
{"formula": "MgZnIn2", "space_group": "P4/mmm", "property": "electric field gradients and quadrupole couplings", "method": {"name": "r²SCAN", "program": "dft", "known_error": "In our tests on 74 crystals, 83 quadrupole couplings of various elements lay typically 10% from the measured ones, and within 25% four times in five, though small ones can be far off."}, "notes": ["The gradients are for atoms at rest. Vzz is the tensor's principal value of largest size. A coupling is the size of eQVzz/h, for the isotope's tabulated quadrupole moment Q (Stone, IAEA, INDC(NDS)-0833, 2021).", "Spin–orbit coupling is left out, which can move the gradients at and beside In. In our tests it moved some heavy elements' by next to nothing, and Bi's in Bi₂Se₃ by over half."], "caution": "Some of these results are doubtful; see the notes after them.", "values": {"sites": {"Mg": {"Vzz_1e21_V_per_m2": -0.07, "asymmetry": 0.0, "isotope": "25Mg", "quadrupole_coupling_size_MHz": 0.35, "highest_NQR_line_MHz": 0.105}, "Zn": {"Vzz_1e21_V_per_m2": 0.47, "asymmetry": 0.0, "isotope": "67Zn", "quadrupole_coupling_size_MHz": 1.37, "highest_NQR_line_MHz": 0.412}, "In": {"Vzz_1e21_V_per_m2": 3.49, "asymmetry": 0.38, "Vzz_axis": "at right angles to c", "isotope": "115In", "quadrupole_coupling_size_MHz": 65.2, "highest_NQR_line_MHz": 10.7}}}, "structure": {"cell": {"a": 4.414, "c": 4.35}, "sites": [["Mg", "1a", 0, 0, 0], ["Zn", "1c", 0.5, 0.5, 0], ["In", "2e", 0, 0.5, 0.5]], "relaxed_in": "r²SCAN", "starting_structure": "a calculated one from the Alexandria database"}, "ground_state": {"method": "r²SCAN", "program": "dft", "energy_above_hull_meV_per_atom": 88, "magnetic_order": "none"}, "notes_on_the_results": {"notes": ["At In, a coarser mesh of k-points changes the gradient by 11%.", "By Löwdin's projections, In's p orbital along the axis of Vzz holds 0.78 electrons, and the two across it 0.94 each on average. These counts move charge from anions to cations, so they compare only between sites with like neighbours, and to about 0.03 electron. In our tests an imbalance of under 0.2 electron followed the gradient poorly.", "At Mg and Zn, a coarser mesh of k-points may change the gradient by up to a quarter, or by 0.04 × 10²¹ V/m² where it is small."]}, "run_times": {"this_property": ["r²SCAN single point with electric field gradients (4 atoms, 11,664 k-points): 15 s on 16 vCPUs (Intel Xeon).", "r²SCAN single point with electric field gradients (4 atoms, 4,394 k-points): 32 s on 4 vCPUs (Intel Xeon).", "r²SCAN single point (4 atoms, 2,420 k-points): 32 s on 4 vCPUs (Intel Xeon).", "Together these used 8.3 vCPU-minutes."]}}